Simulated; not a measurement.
{"formula": "FeP3", "space_group": "P-1", "property": "relaxed structure and formation energy", "method": {"name": "r²SCAN", "program": "dft", "known_error": "On compounds other than oxides and halides in our tests, it missed measured formation enthalpies by 0.06 eV per atom and volumes by 1.6% on average. Its competing phases and elements may have used one too. Put on one zero, their energies agreed within 0.13 meV per atom in nine of ten, but about one magnetic run in fifty ended in another state."}, "notes": ["A learned potential took the relaxation's first steps, and DFT finished it. No distortion of lower symmetry was looked for, except any that an order of spins or orbitals brings, so the crystal may be unstable against one.", "The hull is built from a list of measured and predicted phases of these elements, in the same method. Most of those were relaxed by a learned potential and then loosely by DFT, which in a few left the potential's cell as it was.", "In our tests the cohesive energies of 22 transition metals missed by 0.4 eV per atom on average, and a compound carries its elements' errors in proportion.", "A label such as Fe1 counts that element's sites, in the structure's order.", "r²SCAN puts the magnetic metals Cr, Fe and Co too low in energy beside many of their compounds, so one that has been made can seem unstable, most of all where that element is among its competing phases. In our tests, the formation energies of CoSb, Co₂P, Zr₂Co, HfCo₂, FeGe, FeSi and Cr₃Si lay about 0.1 to 0.2 eV per atom above measured ones, but those of Pt's alloys with Cr or Fe (CrPt₃, FePt, FePt₃ and Fe₃Pt) lay about as far below."], "structure": {"cell": {"a": 5.659, "b": 5.735, "c": 7.854, "alpha": 111.43, "beta": 97.2, "gamma": 106.74}, "sites": [["Fe", "2i", 0.2236, 0.0878, 0.4576], ["Fe", "2i", 0.2737, 0.803, 0.8716], ["P", "2i", 0.1482, 0.3711, 0.1554], ["P", "2i", 0.1708, 0.0615, 0.7262], ["P", "2i", 0.1893, 0.5059, 0.5648], ["P", "2i", 0.3027, 0.4795, 0.9427], ["P", "2i", 0.3312, 0.0897, 0.1783], ["P", "2i", 0.3539, 0.7395, 0.4163]], "relaxed_in": "r²SCAN", "before_relaxation": {"source": "a guess, made by putting other elements into another crystal's structure, and relaxing or resizing it with learned potentials", "space_group": "P-1", "cell": {"a": 5.66, "b": 5.712, "c": 7.831, "alpha": 111.32, "beta": 97.16, "gamma": 106.71}, "sites": [["Fe", "2i", 0.2229, 0.0868, 0.4575], ["Fe", "2i", 0.2726, 0.7999, 0.871], ["P", "2i", 0.1498, 0.3715, 0.1557], ["P", "2i", 0.1692, 0.0601, 0.7257], ["P", "2i", 0.1882, 0.5045, 0.5653], ["P", "2i", 0.3032, 0.4769, 0.9424], ["P", "2i", 0.3314, 0.088, 0.1771], ["P", "2i", 0.3553, 0.7391, 0.4173]]}}, "values": {"formation_energy_eV_per_atom": -0.356, "energy_above_hull_meV_per_atom": 28, "cohesive_energy_eV_per_atom": 4.06, "band_gap_eV": 0.9, "gap_is_direct": false, "least_direct_gap_eV": 0.94, "density_g_per_cm3": 4.5, "volume_Å3_per_atom": 13.72, "magnetic_order": "none", "dimensions_of_bonding": 3, "is_polar": false, "nearest_neighbours_Å": {"Fe–P": 2.17, "P–P": 2.17}, "neighbours": {"Fe1 and Fe2": "6 P at 2.17 to 2.35 Å and 1 Fe at 2.70 to 2.79 Å [FeP₆ octahedron, angles 73 to 110°]", "P1 and P4": "3 P at 2.18 to 2.21 Å and 1 Fe at 2.17 to 2.26 Å", "P2 and P5": "1 P at 2.20 to 2.21 Å and 3 Fe at 2.22 to 2.35 Å", "P3 and P6": "2 P at 2.17 to 2.23 Å and 2 Fe at 2.24 to 2.31 Å"}, "lowest_mixture_of_other_formulas": [{"formula": "FeP4", "space_group": "C2/c", "share_of_atoms": 0.625, "formation_energy_eV_per_atom": -0.353, "structure_is_from": "the Materials Project"}, {"formula": "FeP2", "space_group": "Pnnm", "share_of_atoms": 0.375, "formation_energy_eV_per_atom": -0.433, "structure_is_from": "the Materials Project"}], "energy_above_that_mixture_meV_per_atom": 28}, "notes_on_the_results": {"notes": ["Through its 6 P, Fe1 shares edges with 2 Fe, and corners with 5 Fe (Fe–P–Fe 119 to 141°). Through its 6 P, Fe2 shares an edge with 1 Fe, and corners with 5 Fe (Fe–P–Fe 119 to 141°).", "The formation energy is relative to ferromagnetic bcc Fe and black P (measured enthalpies usually start from red P or else from white P, which lies higher).", "Another structure of this formula, one built by analogy with a form of NiP₃, in space group Im-3, lies 68 meV per atom above the crystal.", "The relaxed crystal is itself among the listed phases, one built by analogy with a form of RuP₃.", "No moments survive from a start with parallel spins.", "The band gap is indirect, from Γ to a point near k = (0.22, −0.37, 0). The least direct gap lies at Γ. Here k is in the reciprocal axes of the conventional cell.", "At its size, the gap in r²SCAN is typically 20 to 40% too narrow, by our tests, and can be under half the real one."]}, "run_times": {"relaxation_and_ground_state": ["The learned potential PET-OMat, first guess at the structure, which DFT may not use (16 atoms): 14 s on 4 vCPUs (AMD EPYC).", "r²SCAN single point, 3 runs (16 atoms): from 10 s (48 k-points, spin-polarised) to 10 s (196 k-points) on 16 vCPUs (AMD EPYC), summing to 30 s.", "r²SCAN relaxation (16 atoms, 100 k-points, 6 steps): 12 s on 16 vCPUs (AMD EPYC).", "r²SCAN single point with band energies, 2 runs (16 atoms, 120 k-points): 10 s (bands at 22 k-points) and 16 s (bands at 299 k-points) on 16 vCPUs (AMD EPYC).", "Together these used 19 vCPU-minutes."]}}